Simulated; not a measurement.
{"material": "amorphous SiO₂/largely crystalline HfO₂ with an oxide layer of 50% Pa and 50% Ti, at 3.6×10¹⁴ cations/cm²", "family": "thinner and thicker dipole layers between amorphous silica and largely crystalline hafnia", "design": {"dopant": "Pa", "codopant": "Ti", "share": 50, "cations": 4}, "added_cations_1e14_per_cm2": {"Pa": 1.81, "Ti": 1.81}, "method": "Learned potentials made this structure. NEP89 quenched the two films, and PET-MAD relaxed them, and then, with every mass set to 25 u, melted the middle of the stack at 5000 K, held it at 3200 K for 4.5 ps, cooled it to 1400 K in 9 ps and then to 100 K, and relaxed it. r²SCAN at 500 eV (PAW, Γ point, dipole correction) then relaxed it for up to 12 steps, towards 0.12 eV/Å. Atoms tagged 0 stayed where the potentials put them, and those tagged 2 moved as one body. The undoped stacks' and crystalline oxides' values were calculated beforehand in the DFT code, with the same PAW files. A threshold shift is the vacuum step of a blank, which is the same stack with a layer of HfO₂, less this stack's. The blank's layer has as many cations as this one. What HSE06 adds to the blank is taken from a blank with eight. No cell was tested for whether bonds still join the silica to the hafnia.", "check_against_measurements": "At this dose the method failed its check. With La, Al and Y, mean shifts from the blank were 0.165 V off, where predicting no shift gives 0.166, though the three came out in the measured order. From the stack with no layer, which wasn't the check's zero, they were 0.05 V off. The measured values were interpolated or scaled from other doses, and the other elements and quantities are unchecked at this one. No measured shift was compared for Pa. Measured with Ti alone, in other stacks: about +0.25 V for 1 nm of its oxide (Maeng et al., Applied Physics Letters 96, 082905, 2010).", "limits": "There is no silicon channel, gate metal or fixed charge, and the layer was put at the interface by hand. The potentials have no explicit long-range electrostatics. PET-MAD's energies favour large dipoles more than r²SCAN's do, so it probably exaggerates differences between layers. The slab's free faces can set its gap. The melt's height is fixed by an assumed volume for each oxide, which the added thickness mostly repeats.", "note": "This is one small glass. Its step scatters from glass to glass by 0.6 to 1.2 V, depending on the layer, so only the mean of many is a prediction. A state's shares are as the DFT code divides it among the atoms, and another division would give other shares.", "zero_of_the_shifts": "The blank only adds HfO₂ to HfO₂, which should shift nothing, yet its vacuum step lies 0.21 ± 0.05 V from that of the stack with no layer, for an unknown cause. So the zero of these shifts is unsure by about that much, and those from the blank were mostly more negative than the measured ones. This layer's mean shift is negative from the blank and positive from the stack with no layer, so the calculation doesn't show which way it moves a threshold.", "threshold_shift_of_all_cells_V": {"mean": -0.113, "standard_error": 0.058, "cells": 128, "mean_from_the_stack_with_no_layer": 0.1}, "r2SCAN": {"vacuum_step_hafnia_less_silica_eV": -1.628, "slab_gap_eV": 3.521, "highest_filled_state_shares": {"O": 0.95, "Si": 0.0, "Hf": 0.05, "Ti": 0.0, "Pa": 0.0}, "lowest_empty_state_shares": {"O": 0.1, "Si": 0.0, "Hf": 0.0, "Ti": 0.01, "Pa": 0.89}, "threshold_shift_V": 0.273, "largest_force_left_eV_per_angstrom": 0.058, "dopants": {"Pa": {"effective_coordination_number": 6.04, "oxygen_bond_angstrom": 2.198, "share_of_its_oxygens_on_Si": 0.67, "share_of_its_oxygens_on_Hf": 0.33}, "Ti": {"effective_coordination_number": 3.8, "oxygen_bond_angstrom": 1.82, "share_of_its_oxygens_on_Si": 0.62, "share_of_its_oxygens_on_Hf": 0.38}}, "Si_O_Si_bridges": 41, "oxygens_on_one_Si": 15, "O_O_bonds": 0}, "structure_from_the_learned_potentials": {"cell_angstrom": [10.5, 10.5, 28.0], "elements": "O O O O O O Si Si O Si Si O Si Si O O O Si O O O O O Si O Si O O O O O O Si O O Si Si Si O Si O O O O Si O O O Si O O Si Si Si O Si O O O Si O Si O O O Si O O O Si O O O Hf O Hf O O Hf O O O O O Hf Hf O O O O O O Hf O Hf O O O O Hf O O O O O O Hf Hf Hf Hf O O Hf O O O Hf Hf O O O Hf O O O Hf Hf Hf O Hf O O O Hf Hf O O Hf O O O O O Hf Ti O O O Pa O O O O O O Pa Ti", "tags": "0100101101011100000011111000011001011101100101010000111000100011111111112112211222121222121121121111222111121211222221222121222221211211121121111111111111111", "positions_angstrom": [[6.141, 8.973, 7.342], [4.5, 6.068, 15.01], [9.391, 1.949, 9.102], [10.166, 5.298, 6.296], [1.1, 7.736, 9.816], [6.963, 2.756, 8.455], [8.297, 3.241, 9.224], [2.149, 0.103, 15.53], [1.742, 6.793, 5.524], [4.36, 9.234, 10.664], [8.683, 5.002, 6.902], [8.964, 0.618, 11.261], [10.49, 4.925, 14.182], [5.145, 0.71, 12.692], [5.403, 3.307, 6.497], [3.148, 7.397, 7.701], [1.824, 9.548, 8.025], [3.17, 6.574, 6.296], [3.683, 3.306, 8.475], [4.172, 9.455, 9.091], [8.696, 1.96, 13.817], [9.968, 3.81, 15.284], [9.212, 5.869, 13.951], [3.396, 4.117, 9.891], [5.886, 8.824, 10.982], [0.199, 6.823, 6.046], [8.494, 9.266, 6.618], [4.538, 7.1, 5.568], [6.724, 8.22, 5.047], [7.178, 3.464, 15.42], [1.484, 5.203, 17.402], [7.877, 6.436, 6.681], [0.592, 8.653, 8.612], [2.956, 5.685, 9.661], [10.077, 9.801, 9.096], [9.029, 0.416, 9.636], [2.267, 6.898, 10.525], [8.626, 2.77, 15.237], [7.638, 0.006, 8.856], [6.691, 7.534, 11.509], [4.201, 0.155, 11.466], [3.407, 5.007, 6.548], [8.854, 4.558, 8.476], [0.511, 4.042, 12.913], [5.357, 8.448, 5.985], [4.959, 7.832, 17.204], [4.016, 9.436, 6.327], [4.644, 2.09, 13.397], [8.147, 7.855, 5.836], [7.968, 3.675, 6.217], [6.979, 1.038, 6.509], [7.304, 10.127, 7.33], [2.975, 5.649, 14.449], [6.072, 4.894, 9.92], [8.257, 7.811, 11.682], [4.506, 4.257, 7.463], [0.11, 7.644, 7.448], [5.345, 5.358, 8.377], [8.51, 4.919, 17.401], [3.329, 9.028, 7.776], [9.567, 7.525, 5.068], [6.842, 2.643, 6.845], [7.431, 4.013, 10.402], [2.85, 1.506, 15.282], [6.668, 1.056, 12.26], [8.2, 0.818, 12.707], [4.843, 4.11, 10.634], [5.12, 10.01, 13.787], [6.324, 6.343, 10.52], [1.828, 4.541, 12.113], [3.361, 7.992, 11.086], [2.254, 3.541, 10.897], [10.303, 3.475, 22.951], [3.376, 9.05, 17.764], [8.973, 2.244, 16.782], [10.301, 10.166, 21.426], [5.052, 9.047, 21.139], [6.778, 5.134, 19.27], [5.069, 6.493, 18.859], [5.051, 6.325, 20.939], [5.052, 3.796, 21.129], [6.799, 3.476, 22.949], [3.388, 2.41, 18.96], [8.551, 9.051, 21.133], [5.098, 1.263, 18.764], [6.801, 4.914, 21.42], [10.304, 6.282, 22.891], [10.299, 1.032, 22.903], [10.362, 10.394, 19.167], [1.55, 9.046, 21.134], [10.256, 7.628, 19.087], [10.282, 5.127, 19.282], [1.55, 7.573, 22.523], [3.211, 10.437, 19.251], [3.183, 3.962, 17.614], [8.552, 3.801, 21.137], [8.378, 9.965, 13.564], [1.612, 8.04, 17.449], [4.868, 2.608, 16.79], [6.842, 8.998, 17.52], [5.059, 1.075, 20.942], [8.551, 6.328, 20.937], [3.298, 8.722, 22.953], [6.853, 10.441, 19.282], [8.526, 10.22, 17.303], [0.144, 8.104, 12.928], [6.69, 3.957, 17.344], [1.551, 2.327, 22.528], [8.516, 6.413, 18.84], [5.051, 7.575, 22.526], [1.261, 10.172, 14.281], [1.522, 2.722, 17.337], [10.304, 4.912, 21.42], [3.302, 6.279, 22.895], [1.556, 6.323, 20.937], [10.3, 8.723, 22.95], [3.301, 10.16, 21.425], [10.201, 8.916, 17.512], [6.801, 6.282, 22.894], [6.802, 8.724, 22.952], [8.552, 1.08, 20.942], [1.51, 1.321, 18.801], [1.553, 3.794, 21.133], [3.113, 4.736, 13.086], [3.303, 3.473, 22.95], [3.302, 4.912, 21.42], [8.55, 7.578, 22.522], [5.053, 2.328, 22.524], [3.304, 1.031, 22.894], [8.582, 1.153, 18.707], [1.547, 1.073, 20.945], [3.365, 7.635, 19.202], [5.022, 5.063, 17.416], [6.802, 10.166, 21.427], [10.34, 3.875, 17.59], [8.538, 7.721, 17.312], [6.759, 7.662, 19.047], [8.552, 2.328, 22.528], [3.267, 5.149, 19.29], [10.205, 2.432, 19.037], [6.806, 1.033, 22.902], [1.467, 0.079, 17.05], [5.115, 10.332, 17.409], [1.534, 6.577, 18.877], [4.14, 2.678, 15.039], [10.284, 8.319, 15.477], [3.139, 4.176, 15.473], [1.27, 5.786, 14.733], [4.928, 8.082, 14.643], [6.262, 7.253, 13.07], [1.474, 6.052, 11.65], [6.875, 8.469, 15.475], [2.854, 7.341, 13.913], [3.199, 9.352, 15.698], [6.84, 2.392, 18.59], [8.634, 7.93, 13.834], [1.202, 8.302, 14.255]]}, "structure_after_r2SCAN": {"cell_angstrom": [10.5, 10.5, 28.0], "elements": "O O O O O O Si Si O Si Si O Si Si O O O Si O O O O O Si O Si O O O O O O Si O O Si Si Si O Si O O O O Si O O O Si O O Si Si Si O Si O O O Si O Si O O O Si O O O Si O O O Hf O Hf O O Hf O O O O O Hf Hf O O O O O O Hf O Hf O O O O Hf O O O O O O Hf Hf Hf Hf O O Hf O O O Hf Hf O O O Hf O O O Hf Hf Hf O Hf O O O Hf Hf O O Hf O O O O O Hf Ti O O O Pa O O O O O O Pa Ti", "tags": "0100101101011100000011111000011001011101100101010000111000100011111111112112211222121222121121121111222111121211222221222121222221211211121121111111111111111", "positions_angstrom": [[6.141, 8.973, 7.342], [4.454, 5.635, 14.996], [9.391, 1.949, 9.102], [10.166, 5.298, 6.296], [1.063, 7.703, 9.821], [6.963, 2.756, 8.455], [8.293, 3.242, 9.229], [2.082, -0.353, 15.62], [1.742, 6.793, 5.524], [4.322, 9.109, 10.652], [8.683, 5.002, 6.902], [8.921, 0.512, 11.264], [10.394, 4.585, 14.23], [5.091, 0.353, 12.792], [5.403, 3.307, 6.497], [3.148, 7.397, 7.701], [1.824, 9.548, 8.025], [3.17, 6.574, 6.296], [3.683, 3.306, 8.475], [4.172, 9.455, 9.091], [8.657, 1.65, 13.834], [9.902, 3.428, 15.314], [9.116, 5.54, 14.057], [3.338, 4.065, 9.878], [5.849, 8.711, 11.006], [0.199, 6.823, 6.046], [8.494, 9.266, 6.618], [4.538, 7.1, 5.568], [6.724, 8.22, 5.047], [7.094, 3.022, 15.494], [1.393, 4.685, 17.46], [7.877, 6.436, 6.681], [0.592, 8.653, 8.612], [2.868, 5.609, 9.591], [10.077, 9.801, 9.096], [9.025, 0.406, 9.633], [2.203, 6.793, 10.496], [8.563, 2.38, 15.284], [7.638, 0.006, 8.856], [6.635, 7.416, 11.549], [4.12, -0.032, 11.533], [3.407, 5.007, 6.548], [8.854, 4.558, 8.476], [0.383, 3.853, 12.854], [5.357, 8.448, 5.985], [4.876, 7.32, 17.25], [4.016, 9.436, 6.327], [4.642, 1.748, 13.504], [8.147, 7.855, 5.836], [7.968, 3.675, 6.217], [6.979, 1.038, 6.509], [7.304, 10.127, 7.33], [2.913, 5.228, 14.492], [6.028, 4.834, 9.918], [8.203, 7.629, 11.768], [4.506, 4.257, 7.463], [0.11, 7.644, 7.448], [5.345, 5.358, 8.377], [8.415, 4.398, 17.485], [3.329, 9.028, 7.776], [9.567, 7.525, 5.068], [6.842, 2.643, 6.845], [7.407, 3.983, 10.407], [2.833, 1.028, 15.406], [6.624, 0.647, 12.374], [8.186, 0.507, 12.735], [4.779, 4.087, 10.64], [4.958, 9.616, 13.837], [6.272, 6.273, 10.525], [1.717, 4.362, 12.073], [3.337, 7.853, 11.04], [2.17, 3.43, 10.816], [10.198, 2.888, 23.017], [3.276, 8.512, 17.842], [8.918, 1.773, 16.792], [10.196, 9.579, 21.492], [4.946, 8.46, 21.204], [6.668, 4.572, 19.337], [4.97, 5.953, 18.923], [4.946, 5.738, 21.005], [4.947, 3.209, 21.195], [6.694, 2.889, 23.015], [3.3, 1.865, 19.022], [8.446, 8.464, 21.199], [5.004, 0.724, 18.84], [6.696, 4.327, 21.485], [10.199, 5.695, 22.957], [10.194, 0.445, 22.969], [10.271, 9.839, 19.236], [1.445, 8.459, 21.2], [10.148, 7.076, 19.154], [10.194, 4.574, 19.351], [1.445, 6.986, 22.589], [3.106, 9.882, 19.324], [3.081, 3.433, 17.68], [8.447, 3.214, 21.203], [8.452, 9.654, 13.573], [1.507, 7.519, 17.527], [4.807, 2.107, 16.89], [6.752, 8.485, 17.616], [4.954, 0.488, 21.008], [8.446, 5.741, 21.002], [3.193, 8.135, 23.019], [6.753, 9.874, 19.344], [8.437, 9.717, 17.376], [0.059, 7.693, 13.041], [6.59, 3.429, 17.428], [1.446, 1.74, 22.594], [8.414, 5.875, 18.909], [4.946, 6.988, 22.592], [1.198, 9.746, 14.36], [1.432, 2.202, 17.421], [10.198, 4.325, 21.486], [3.197, 5.692, 22.961], [1.451, 5.736, 21.003], [10.194, 8.136, 23.016], [3.196, 9.573, 21.491], [10.096, 8.39, 17.592], [6.695, 5.695, 22.96], [6.696, 8.137, 23.018], [8.447, 0.493, 21.008], [1.413, 0.788, 18.879], [1.448, 3.206, 21.199], [2.976, 4.396, 13.089], [3.197, 2.886, 23.016], [3.197, 4.325, 21.486], [8.445, 6.991, 22.587], [4.948, 1.741, 22.59], [3.199, 0.444, 22.96], [8.491, 0.625, 18.785], [1.442, 0.486, 21.011], [3.27, 7.088, 19.266], [4.928, 4.555, 17.468], [6.696, 9.579, 21.493], [10.251, 3.354, 17.651], [8.425, 7.206, 17.387], [6.653, 7.11, 19.121], [8.447, 1.741, 22.594], [3.166, 4.591, 19.355], [10.1, 1.887, 19.093], [6.701, 0.446, 22.968], [1.38, -0.42, 17.123], [5.007, 9.814, 17.474], [1.43, 6.036, 18.947], [4.099, 2.234, 15.139], [10.177, 7.893, 15.541], [3.078, 3.729, 15.507], [1.204, 5.386, 14.814], [4.848, 7.681, 14.742], [6.194, 7.077, 13.102], [1.464, 5.902, 11.631], [6.792, 8.104, 15.524], [2.797, 6.941, 13.99], [3.094, 8.858, 15.775], [6.76, 1.838, 18.656], [8.549, 7.61, 13.901], [1.136, 7.872, 14.351]]}, "run_times": ["melt and quench of 2 cells with the learned potential PET-MAD, 64 runs (157 atoms): 2,881 to 5,072 s each on 4 vCPUs (AMD EPYC, Intel Xeon).", "r²SCAN relaxation, 128 runs (157 atoms): 194 to 1,286 s each on 16 vCPUs (AMD EPYC, Intel Xeon).", "HSE06 single point, 4 runs (157 atoms): 409 to 692 s each on 16 vCPUs (AMD EPYC)."]}